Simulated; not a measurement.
{"series": "Core levels of the products of the adsorption of the disubstituted silanes, SiH2X2, on Ru(0001), with a quarter layer of O in hcp hollows (2×2)", "what_changes": "the group X", "about": "These values are gathered from the members' own records, and the series may have further members that aren't given here. A pair of members is compared in the methods that have both. The methods disagree on it if two put it in opposite orders, each by more than any stated margin, and it's otherwise too close to tell if one is within that margin. Signs are counted likewise. A percentage is null where the mean size is within the margin. Agreement between methods doesn't show that they're right.", "quantities": [{"quantity": "Si 2p3/2 binding energy from the Fermi level, in eV", "methods_and_checks": ["Plane-wave PAW DFT in VASP 6.6.1, as the difference of total energies with and without a core hole, corrected on a surface for the hole's periodic images. Each functional takes the same structure, which r²SCAN+rVV10 in our DFT code relaxed, mostly from a learned potential's proposal. Each element's binding energies are tied to one measured line, so the functionals' agreement on their size shows little, and it's their changes between members that test them. The runs have a frozen core, and on our test molecules r²SCAN's 2p shifts of Al, Si, P and S were on average 6 to 7% larger than all-electron PySCF's, by up to 0.6 eV, and some metals' were off by as large a share or more. A small shift whose initial- and final-state parts nearly cancel can be off by a larger one. A member with unlike atoms of an element gives the sort that its note names. Unless the quantity names an element, that atom can be of another element from one member to the next, as the one that binds comes first. Outside metals each face has its own zero, its vacuum level, so a change of binding energy between faces includes that of their potentials, and spectra wouldn't show it as it stands. Members can differ in their site and coverage, and their own records have the known errors."], "members": [{"member": "SiH2Cl2", "note": "2p3/2 of Si in ClHSi, bonded to H and Cl, and to O and Ru of the surface; its sort is unchecked against measurements", "r²SCAN": 100.43, "RPBE": 100.43, "PBEsol": 100.46}, {"member": "SiH2I2", "note": "2p3/2 of Si in HISi, bonded to H and I, and to O and Ru of the surface; its sort is unchecked against measurements", "r²SCAN": 100.03, "RPBE": 100.05, "PBEsol": 100.09}, {"member": "SiH2(NMe2)2", "note": "2p3/2 of Si in C4H12N2Si, bonded to 2 N, and to O and Ru of the surface; its sort is unchecked against measurements", "r²SCAN": 100.44, "RPBE": 100.45, "PBEsol": 100.42}, {"member": "SiH2(NEt2)2", "note": "2p3/2 of Si in C8H20N2Si, bonded to 2 N, and to O and 2 Ru of the surface; its sort is unchecked against measurements", "r²SCAN": 100.76, "RPBE": 100.75, "PBEsol": 100.73}, {"member": "SiH2(NHtBu)2", "note": "2p3/2 of Si in C8H20N2Si, bonded to 2 N, and to O and Ru of the surface; its sort is unchecked against measurements", "r²SCAN": 100.54, "RPBE": 100.53, "PBEsol": 100.51}], "agreement": {"margin": 0.1, "all methods": {"on_each_member's_sign": {"agree": 5, "disagree": 0}, "on_each_pair's_order": {"agree": 7, "disagree": 0, "too_close_to_tell": 3}}, "RPBE against r²SCAN": {"on_each_member's_sign": {"agree": 5, "disagree": 0}, "on_each_pair's_order": {"agree": 7, "disagree": 0, "too_close_to_tell": 3}, "mean_difference": 0.002, "mean_absolute_difference_as_percent_of_the_mean_size": 0.0, "mean_absolute_difference_in_changes_between_members_as_percent_of_their_mean_size": 5.1}, "PBEsol against r²SCAN": {"on_each_member's_sign": {"agree": 5, "disagree": 0}, "on_each_pair's_order": {"agree": 7, "disagree": 0, "too_close_to_tell": 3}, "mean_difference": 0.002, "mean_absolute_difference_as_percent_of_the_mean_size": 0.0, "mean_absolute_difference_in_changes_between_members_as_percent_of_their_mean_size": 15.3}}}, {"quantity": "shift of the named atom's line from the free molecule's, in eV", "methods_and_checks": ["Plane-wave PAW DFT in VASP 6.6.1, as the difference of total energies with and without a core hole, corrected on a surface for the hole's periodic images. Each functional takes the same structure, which r²SCAN+rVV10 in our DFT code relaxed, mostly from a learned potential's proposal. Each element's binding energies are tied to one measured line, so the functionals' agreement on their size shows little, and it's their changes between members that test them. The runs have a frozen core, and on our test molecules r²SCAN's 2p shifts of Al, Si, P and S were on average 6 to 7% larger than all-electron PySCF's, by up to 0.6 eV, and some metals' were off by as large a share or more. A small shift whose initial- and final-state parts nearly cancel can be off by a larger one. A member with unlike atoms of an element gives the sort that its note names. Unless the quantity names an element, that atom can be of another element from one member to the next, as the one that binds comes first. Outside metals each face has its own zero, its vacuum level, so a change of binding energy between faces includes that of their potentials, and spectra wouldn't show it as it stands. Members can differ in their site and coverage, and their own records have the known errors."], "members": [{"member": "SiH2Cl2", "note": "2p3/2 of Si in ClHSi, bonded to H and Cl, and to O and Ru of the surface; counted from free SiH2Cl2's Si bonded to 2 H and 2 Cl; its sort is unchecked against measurements", "r²SCAN": -3.21, "RPBE": -3.24, "PBEsol": -2.98}, {"member": "SiH2I2", "note": "2p3/2 of Si in HISi, bonded to H and I, and to O and Ru of the surface; counted from free SiH2I2's Si bonded to 2 H and 2 I; its sort is unchecked against measurements", "r²SCAN": -2.79, "RPBE": -2.77, "PBEsol": -2.57}, {"member": "SiH2(NMe2)2", "note": "2p3/2 of Si in C4H12N2Si, bonded to 2 N, and to O and Ru of the surface; counted from free SiH2(NMe2)2's Si bonded to 2 H and 2 N; its sort is unchecked against measurements", "r²SCAN": -0.69, "RPBE": -0.79, "PBEsol": -0.56}, {"member": "SiH2(NEt2)2", "note": "2p3/2 of Si in C8H20N2Si, bonded to 2 N, and to O and 2 Ru of the surface; counted from free SiH2(NEt2)2's Si bonded to 2 H and 2 N; its sort is unchecked against measurements", "r²SCAN": -0.15, "RPBE": -0.25, "PBEsol": -0.03}, {"member": "SiH2(NHtBu)2", "note": "2p3/2 of Si in C8H20N2Si, bonded to 2 N, and to O and Ru of the surface; counted from free SiH2(NHtBu)2's Si bonded to 2 H and 2 N; its sort is unchecked against measurements", "r²SCAN": -0.52, "RPBE": -0.61, "PBEsol": -0.4}], "agreement": {"margin": 0.1, "all methods": {"on_each_member's_sign": {"agree": 4, "disagree": 0, "too_close_to_tell": 1}, "on_each_pair's_order": {"agree": 10, "disagree": 0}}, "RPBE against r²SCAN": {"on_each_member's_sign": {"agree": 5, "disagree": 0}, "on_each_pair's_order": {"agree": 10, "disagree": 0}, "mean_difference": -0.06, "mean_absolute_difference_as_percent_of_the_mean_size": 4.6, "mean_absolute_difference_in_changes_between_members_as_percent_of_their_mean_size": 3.7}, "PBEsol against r²SCAN": {"on_each_member's_sign": {"agree": 4, "disagree": 0, "too_close_to_tell": 1}, "on_each_pair's_order": {"agree": 10, "disagree": 0}, "mean_difference": 0.164, "mean_absolute_difference_as_percent_of_the_mean_size": 11.1, "mean_absolute_difference_in_changes_between_members_as_percent_of_their_mean_size": 3.8}}}, {"quantity": "shift from the substrate's own line, of a surface atom that the species has changed, in eV", "methods_and_checks": ["Plane-wave PAW DFT in VASP 6.6.1, as the difference of total energies with and without a core hole, corrected on a surface for the hole's periodic images. Each functional takes the same structure, which r²SCAN+rVV10 in our DFT code relaxed, mostly from a learned potential's proposal. Each element's binding energies are tied to one measured line, so the functionals' agreement on their size shows little, and it's their changes between members that test them. The runs have a frozen core, and on our test molecules r²SCAN's 2p shifts of Al, Si, P and S were on average 6 to 7% larger than all-electron PySCF's, by up to 0.6 eV, and some metals' were off by as large a share or more. A small shift whose initial- and final-state parts nearly cancel can be off by a larger one. A member with unlike atoms of an element gives the sort that its note names. Unless the quantity names an element, that atom can be of another element from one member to the next, as the one that binds comes first. Outside metals each face has its own zero, its vacuum level, so a change of binding energy between faces includes that of their potentials, and spectra wouldn't show it as it stands. Members can differ in their site and coverage, and their own records have the known errors."], "members": [{"member": "SiH2Cl2", "note": "3d5/2 of surface Ru bonded to H and 9 Ru, and to Si of the species; its sort is unchecked against measurements", "r²SCAN": -0.24, "RPBE": -0.24, "PBEsol": -0.27}, {"member": "SiH2I2", "note": "3d5/2 of surface Ru bonded to H and 9 Ru, and to Si of the species; its sort is unchecked against measurements", "r²SCAN": -0.28, "RPBE": -0.27, "PBEsol": -0.29}, {"member": "SiH2(NMe2)2", "note": "3d5/2 of surface Ru bonded to 9 Ru, and to N of the species; its sort is unchecked against measurements", "r²SCAN": -0.05, "RPBE": -0.06, "PBEsol": -0.04}, {"member": "SiH2(NEt2)2", "note": "3d5/2 of surface Ru bonded to 9 Ru, and to N and Si of the species; its sort is unchecked against measurements", "r²SCAN": -0.1, "RPBE": -0.1, "PBEsol": -0.09}, {"member": "SiH2(NHtBu)2", "note": "3d5/2 of surface Ru bonded to 9 Ru, and to N of the species; its sort is unchecked against measurements", "r²SCAN": -0.09, "RPBE": -0.09, "PBEsol": -0.08}], "agreement": {"margin": 0.1, "all methods": {"on_each_member's_sign": {"agree": 2, "disagree": 0, "too_close_to_tell": 3}, "on_each_pair's_order": {"agree": 6, "disagree": 0, "too_close_to_tell": 4}}, "RPBE against r²SCAN": {"on_each_member's_sign": {"agree": 2, "disagree": 0, "too_close_to_tell": 3}, "on_each_pair's_order": {"agree": 6, "disagree": 0, "too_close_to_tell": 4}, "mean_difference": 0.0, "mean_absolute_difference_as_percent_of_the_mean_size": 2.6, "mean_absolute_difference_in_changes_between_members_as_percent_of_their_mean_size": 6.6}, "PBEsol against r²SCAN": {"on_each_member's_sign": {"agree": 2, "disagree": 0, "too_close_to_tell": 3}, "on_each_pair's_order": {"agree": 6, "disagree": 0, "too_close_to_tell": 4}, "mean_difference": -0.002, "mean_absolute_difference_as_percent_of_the_mean_size": 9.2, "mean_absolute_difference_in_changes_between_members_as_percent_of_their_mean_size": 16.4}}}, {"quantity": "N 1s binding energy from the Fermi level, in eV", "methods_and_checks": ["Plane-wave PAW DFT in VASP 6.6.1, as the difference of total energies with and without a core hole, corrected on a surface for the hole's periodic images. Each functional takes the same structure, which r²SCAN+rVV10 in our DFT code relaxed, mostly from a learned potential's proposal. Each element's binding energies are tied to one measured line, so the functionals' agreement on their size shows little, and it's their changes between members that test them. The runs have a frozen core, and on our test molecules r²SCAN's 2p shifts of Al, Si, P and S were on average 6 to 7% larger than all-electron PySCF's, by up to 0.6 eV, and some metals' were off by as large a share or more. A small shift whose initial- and final-state parts nearly cancel can be off by a larger one. A member with unlike atoms of an element gives the sort that its note names. Unless the quantity names an element, that atom can be of another element from one member to the next, as the one that binds comes first. Outside metals each face has its own zero, its vacuum level, so a change of binding energy between faces includes that of their potentials, and spectra wouldn't show it as it stands. Members can differ in their site and coverage, and their own records have the known errors."], "members": [{"member": "SiH2(NMe2)2", "note": "1s of N in C4H12N2Si, bonded to 2 C and Si, and to Ru of the surface; its sort is unchecked against measurements", "r²SCAN": 398.65, "RPBE": 398.72, "PBEsol": 398.84}, {"member": "SiH2(NEt2)2", "note": "1s of N in C8H20N2Si, bonded to 2 C and Si, and to Ru of the surface; its sort is unchecked against measurements", "r²SCAN": 398.49, "RPBE": 398.55, "PBEsol": 398.67}, {"member": "SiH2(NHtBu)2", "note": "1s of N in C8H20N2Si, bonded to H, C and Si, and to Ru of the surface; its sort is unchecked against measurements", "r²SCAN": 398.28, "RPBE": 398.34, "PBEsol": 398.41}], "agreement": {"margin": 0.1, "all methods": {"on_each_member's_sign": {"agree": 3, "disagree": 0}, "on_each_pair's_order": {"agree": 3, "disagree": 0}}, "RPBE against r²SCAN": {"on_each_member's_sign": {"agree": 3, "disagree": 0}, "on_each_pair's_order": {"agree": 3, "disagree": 0}, "mean_difference": 0.0633, "mean_absolute_difference_as_percent_of_the_mean_size": 0.0, "mean_absolute_difference_in_changes_between_members_as_percent_of_their_mean_size": 2.7}, "PBEsol against r²SCAN": {"on_each_member's_sign": {"agree": 3, "disagree": 0}, "on_each_pair's_order": {"agree": 3, "disagree": 0}, "mean_difference": 0.167, "mean_absolute_difference_as_percent_of_the_mean_size": 0.0, "mean_absolute_difference_in_changes_between_members_as_percent_of_their_mean_size": 16.2}}}, {"quantity": "C 1s binding energy from the Fermi level, in eV", "methods_and_checks": ["Plane-wave PAW DFT in VASP 6.6.1, as the difference of total energies with and without a core hole, corrected on a surface for the hole's periodic images. Each functional takes the same structure, which r²SCAN+rVV10 in our DFT code relaxed, mostly from a learned potential's proposal. Each element's binding energies are tied to one measured line, so the functionals' agreement on their size shows little, and it's their changes between members that test them. The runs have a frozen core, and on our test molecules r²SCAN's 2p shifts of Al, Si, P and S were on average 6 to 7% larger than all-electron PySCF's, by up to 0.6 eV, and some metals' were off by as large a share or more. A small shift whose initial- and final-state parts nearly cancel can be off by a larger one. A member with unlike atoms of an element gives the sort that its note names. Unless the quantity names an element, that atom can be of another element from one member to the next, as the one that binds comes first. Outside metals each face has its own zero, its vacuum level, so a change of binding energy between faces includes that of their potentials, and spectra wouldn't show it as it stands. Members can differ in their site and coverage, and their own records have the known errors."], "members": [{"member": "SiH2(NMe2)2", "note": "1s of C in C4H12N2Si, bonded to 3 H and N; the mean of 2 at 285.37 and 2 at 285.15 in r²SCAN; its own record has a doubt; its sort is unchecked against measurements. With a hole in every cell the work function is under 2 eV, so the species probably draws too many electrons.", "r²SCAN": 285.26, "RPBE": 285.31, "PBEsol": 285.22}, {"member": "SiH2(NEt2)2", "note": "1s of C in C8H20N2Si, bonded to 2 H, N and C; the mean of 2 at 285.37 and 2 at 285.40 in r²SCAN; its sort is unchecked against measurements", "r²SCAN": 285.39, "RPBE": 285.42, "PBEsol": 285.38}, {"member": "SiH2(NHtBu)2", "note": "1s of C in C8H20N2Si, bonded to N and 3 C; the mean of 1 at 285.77 and 1 at 285.91 in r²SCAN; its sort is unchecked against measurements", "r²SCAN": 285.84, "RPBE": 285.88, "PBEsol": 285.91}], "agreement": {"margin": 0.1, "all methods": {"on_each_member's_sign": {"agree": 3, "disagree": 0}, "on_each_pair's_order": {"agree": 3, "disagree": 0}}, "RPBE against r²SCAN": {"on_each_member's_sign": {"agree": 3, "disagree": 0}, "on_each_pair's_order": {"agree": 3, "disagree": 0}, "mean_difference": 0.04, "mean_absolute_difference_as_percent_of_the_mean_size": 0.0, "mean_absolute_difference_in_changes_between_members_as_percent_of_their_mean_size": 3.4}, "PBEsol against r²SCAN": {"on_each_member's_sign": {"agree": 3, "disagree": 0}, "on_each_pair's_order": {"agree": 3, "disagree": 0}, "mean_difference": 0.00667, "mean_absolute_difference_as_percent_of_the_mean_size": 0.0, "mean_absolute_difference_in_changes_between_members_as_percent_of_their_mean_size": 19.0}}}]}